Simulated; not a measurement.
{"formula": "NdAlGe", "space_group": "I4_1md", "property": "sound speeds, the Debye temperature, and rough estimates of the thermal conductivity", "method": {"name": "Christoffel's equation for sound, starting from the crystal as relaxed in r²SCAN+D4", "program": "dft", "run_in": "r²SCAN+D4", "by_quantity": ["Debye temperature, longitudinal speed of sound, transverse speed of sound: r²SCAN+D4, from the elastic constants"], "in_general": "The elastic constants, from strained cells in the ground state's own method, give the speeds and the Debye temperature. Cahill's model gives the conductivity of a glass, and Slack's formula a rough one for the crystal, with no scattering calculated and the anharmonicity guessed from Poisson's ratio. In our test on 51 measured crystals, with r²SCAN's elastic constants, Slack's was typically off by a factor of 2.6, either way. The ground state's own program gives the stresses. Our own scripts fit the elastic constants to them, and apply the published formulas.", "caveats": ["Our PAW files hold the 4f electrons of Nd in the core, as those of a trivalent ion, so its 4f moments and levels are left out unless a method treats that shell by name."]}, "structure": {"cell": {"a": 4.252, "c": 14.635}, "sites": [["Nd", "4a", 0, 0, 0], ["Al", "4a", 0, 0, 0.4159], ["Ge", "4a", 0, 0, 0.5821]], "relaxed_in": "r²SCAN+D4", "starting_structure": "a calculated one from the Materials Project"}, "values": {"longitudinal_sound_speed_of_a_polycrystal_in_km/s": 5.19, "shear_sound_speed_of_a_polycrystal_in_km/s": 3.13, "Debye_mean_of_the_sound_speeds_in_km/s": 3.45, "highest_sound_speed_in_any_direction_in_km/s": 5.58, "lowest_sound_speed_in_any_direction_in_km/s": 2.68, "acoustic_impedance_of_a_polycrystal_in_MRayl": 31.8, "Debye_temperature_from_the_elastic_constants_in_K": 366, "least_lattice_thermal_conductivity_at_300_K_by_Cahill's_model_in_W/(m_K)": 0.74, "lattice_thermal_conductivity_at_300_K_by_Slack's_formula_in_W/(m_K)": null}, "notes_on_the_results": {"notes": ["Sound, from the elastic constants by the DFT code's r²SCAN+D4: in a polycrystal 5.19 km/s lengthwise and 3.13 in shear, from a bulk modulus of 84.8 GPa, a shear modulus of 60.1 GPa and a density of 6.12 g/cm³. Its acoustic impedance is 31.8 MRayl.", "The three waves' speeds in km/s are 4.73, 3.47 and 3.24 along a; 5.58, 3.24 and 3.24 along c. Over all directions they range from 2.68 to 5.58.", "Debye temperature: 366 K, from a mean speed of 3.45 km/s, which is over the single crystal's directions and weights the slowest waves most.", "Cahill's model gives 0.74 W/(m K) at 300 K for the conductivity that its lattice would have as a glass, which is roughly the least that it could have.", "In r²SCAN+D4 it is a metal, whose electrons carry and scatter heat, so Slack's estimate is left out.", "A scan of these strained cells with the program dftd4 found no sharp step in D4."]}, "run_times": {"this_calculation": ["r²SCAN+D4 relaxation in a fixed cell for the elastic constants, 5 runs (6 atoms, 16×16×16 k-mesh): from 52 s (3 steps) to 6.3 min (5 steps) on 16 vCPUs, summing to 12 min.", "dftd4, D4 dispersion coefficients under strain (6 atoms): 1 s on 4 vCPUs (Intel Xeon).", "Together these used 3.1 vCPU-hours."]}}